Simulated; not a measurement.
{"formula": "Li3ReH8", "space_group": "Cm", "property": "refractive index and optical absorption", "method": {"name": "r²SCAN by independent particles, moved to HSE06's gap, without excitons, local fields, phonons or spin–orbit coupling", "program": "dft", "known_error": "In our tests on 54 crystals with direct gaps over 1.2 eV, it missed the refractive index measured below the gap by 3% on average, while Abbe numbers were about a quarter too high, and absorption near the edge was often only half the measured."}, "notes": ["If p, d or f levels of Re form a band edge, spin–orbit coupling mixes them, which can brighten a weak or forbidden transition, though not one that parity forbids, and can shrink the spread between polarisations.", "The onsets share the error of HSE06's gap. In our tests on 150 semiconductors to which it gave 1 to 4 eV, HSE06 missed the measured gap by 0.3 eV on average, and was up to about 1 eV too narrow in ionic ones.", "Coordinates of k are in the reciprocal axes of the conventional cell.", "The remaining notes are on the crystal's structure and ground state.", "The gap in r²SCAN is typically 20 to 30% too narrow, by our tests."], "values": {"refractive_index_at_long_wavelengths": 1.91, "electronic_permittivity": 3.66, "refractive_index_at_589_nm": 1.95, "refractive_index_at_589_nm_by_polarisation": {"at 17° from a": 1.93, "at 21° from c": 1.96, "along b": 1.97}, "birefringence_at_long_wavelengths": 0.03, "birefringence_at_589_nm": 0.033, "abbe_number": 31, "onset_of_direct_absorption_at_1_per_μm_eV": 4.31, "onset_above_band_gap_eV": 0.9, "onset_of_direct_absorption_at_10_per_μm_eV": 5.45, "direct_absorption_at_589_nm_per_μm": 0, "efficiency_of_an_ideal_solar_cell_0.5_μm_thick_by_direct_absorption_percent": 0.2}, "structure": {"cell": {"a": 7.961, "b": 6.481, "c": 4.883, "beta": 128.23}, "sites": [["Li", "2a", 0, 0, 0], ["Li", "4b", 0.0327, 0.289, 0.5349], ["Re", "2a", 0.7053, 0, 0.2014], ["H", "2a", 0.4626, 0, 0.8045], ["H", "2a", 0.4941, 0, 0.2103], ["H", "2a", 0.7312, 0, 0.8876], ["H", "2a", 0.9782, 0, 0.4035], ["H", "4b", 0.1857, 0.2443, 0.0858], ["H", "4b", 0.2979, 0.3437, 0.5465]], "relaxed_in": "r²SCAN", "starting_structure": "a guess, made by putting other elements into another crystal's structure, and relaxing or resizing it with learned potentials"}, "ground_state": {"method": "r²SCAN", "program": "dft", "energy_above_hull_meV_per_atom": 0, "magnetic_order": "none"}, "notes_on_the_results": {"notes": ["Every transition is moved up by 0.81 eV, which makes the least direct gap 3.44 eV, as in HSE06. The band gap in HSE06 is 3.41 eV, and without phonons nothing is absorbed between the two.", "The transition across r²SCAN's least direct gap, at the zone-boundary point k = (0, 1, 0), is forbidden or nearly so: its Kane energy 2|p|²/m is under 0.01 eV. No transition at that point up to 3.0 eV higher has a mean Kane energy of 1 eV.", "Direct absorption that is under 1 per μm, but can still matter in a thick piece, begins at the least direct gap of 3.44 eV.", "Some polarisation reaches 1 per μm at 4.12 eV, and at 4.62 eV all of them do, a spread of 0.50 eV. The first polarisation lies along b and the last at 12° from c, 90° apart.", "Up to 10 eV, the mean ε₂, smoothed by 0.1 eV, has peaks of 0.78 at 5.5 eV, 7.3 at 7.9 eV and 8.6 at 9.1 eV.", "Spin–orbit coupling, which is left out, narrows the band gap by 0.05 eV, but hardly changes the least direct one."]}, "run_times": {"this_property": ["HSE06 single point with band energies (12 atoms, 100 k-points, bands at 5 k-points): 11 s on 16 vCPUs (Intel Xeon).", "r²SCAN single point with independent-particle optics (12 atoms, 180 k-points, 48 bands, k·p interpolation between the k-points): 32 s on 4 vCPUs (Intel Xeon).", "r²SCAN single point with independent-particle optics (12 atoms, 180 k-points, 1 k-point for the optics, 22 empty bands): 16 s on 4 vCPUs (Intel Xeon).", "Together these used 6.1 vCPU-minutes."]}}